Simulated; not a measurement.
{"formula": "Cu2Fe3Sn(PO4)6", "space_group": "P1", "property": "Mössbauer parameters", "of": {"nucleus": "119Sn"}, "method": {"name": "r²SCAN", "program": "dft", "known_error": "In our tests its isomer shifts missed 27 measured ones by 0.12 mm/s on average, and its splittings were typically a quarter off, and too large for tin(II)."}, "notes": ["The parameters are for atoms at rest. Velocities are for the γ ray of 23.87 keV. They are calculated without the U, on the structure and in the magnetic order that r²SCAN+U gave. The splitting has the sign of eQVzz, for the excited level's tabulated quadrupole moment Q of −132 mb (Stone, IAEA, INDC(NDS)-0833, 2021).", "The hyperfine field rests on the calculated magnetic order, leaves out its orbital and dipolar parts, and isn't given as a value. At Sb in Pd₂MnSb it was 15% too large (Phys. Rev. C 13, OSTI 7362589).", "The isomer shift is against CaSnO₃ or SnO₂, from the density at the nucleus by a straight line that is fitted to the measured shifts of 27 sites. How well it ranks similar crystals hasn't been tested.", "Spin–orbit coupling is left out, which can move the gradients at and beside Sn. In our tests it moved some heavy elements' by next to nothing, and Bi's in Bi₂Se₃ by over half.", "The gradients are those of the magnetic state, whose order, uneven filling of the orbitals or slight distortion can give a site a gradient or an asymmetry that the structure's symmetry forbids.", "Where the asymmetry is near 1, the signs and Vzz's axis say little.", "The remaining notes are on the crystal's structure and ground state.", "In our tests on ten oxides and oxychlorides of divalent Cu, the gap in r²SCAN with a U missed measured ones by 0.4 eV on average, and was from 1.0 too narrow to 0.4 too wide.", "r²SCAN+U can choose the wrong magnetic order, or give one to a crystal that really has none.", "Where Cu is beyond divalent, the gap and the moments can be false: r²SCAN with a U gave both to LaCuO₃, whose films are paramagnetic metals (Wang et al., arXiv:2504.07369, 2025).", "With a U, an order of the d orbitals can distort a crystal far more than it really does."], "caution": "The crystal's structure or ground state is in some doubt; see the notes after the results.", "values": {"sites": {"Sn": {"isomer_shift_mm_per_s": -0.22, "quadrupole_splitting_mm_per_s": -0.26, "Vzz_1e21_V_per_m2": 2.79, "asymmetry": 0.9, "Vzz_axis": "at 70° to its shortest bond (to O)", "contact_hyperfine_field_T": null}}}, "structure": {"cell": {"a": 8.238, "b": 8.523, "c": 8.542, "alpha": 92.78, "beta": 118.43, "gamma": 118.05}, "sites": [["Cu", "1a", 0, 0, 0], ["Cu", "1a", 0.0218, 0.5159, 0.5075], ["Fe", "1a", 0.2805, 0.1403, 0.8517], ["Fe", "1a", 0.2982, 0.6577, 0.3624], ["Fe", "1a", 0.7188, 0.8591, 0.1483], ["Sn", "1a", 0.7092, 0.345, 0.6313], ["P", "1a", 0.1985, 0.2581, 0.4635], ["P", "1a", 0.2101, 0.4538, 0.9524], ["P", "1a", 0.4642, 0.0221, 0.2372], ["P", "1a", 0.5321, 0.972, 0.761], ["P", "1a", 0.8015, 0.7471, 0.535], ["P", "1a", 0.8042, 0.5541, 0.0541], ["O", "1a", 0.0091, 0.1055, 0.2664], ["O", "1a", 0.0435, 0.4525, 0.7583], ["O", "1a", 0.1526, 0.2522, 0.9338], ["O", "1a", 0.1878, 0.1988, 0.6241], ["O", "1a", 0.1895, 0.4365, 0.4681], ["O", "1a", 0.2086, 0.5308, 0.1132], ["O", "1a", 0.2964, 0.0587, 0.0867], ["O", "1a", 0.3275, 0.7842, 0.5982], ["O", "1a", 0.3487, 0.8902, 0.3156], ["O", "1a", 0.4134, 0.3067, 0.4831], ["O", "1a", 0.4393, 0.5857, 0.9801], ["O", "1a", 0.4587, 0.0612, 0.8485], ["O", "1a", 0.5412, 0.9394, 0.1489], ["O", "1a", 0.5753, 0.4175, 0.0277], ["O", "1a", 0.5794, 0.686, 0.5013], ["O", "1a", 0.662, 0.1108, 0.6932], ["O", "1a", 0.6726, 0.2165, 0.3964], ["O", "1a", 0.7001, 0.9353, 0.9112], ["O", "1a", 0.7965, 0.4845, 0.8823], ["O", "1a", 0.8265, 0.808, 0.3807], ["O", "1a", 0.8275, 0.5736, 0.5385], ["O", "1a", 0.8607, 0.7555, 0.0762], ["O", "1a", 0.9656, 0.5445, 0.2369], ["O", "1a", 0.9849, 0.8995, 0.7333]], "relaxed_in": "r²SCAN+U (U = 3 eV on Cu and 2.5 eV on Fe)", "starting_structure": "a calculated one from the Alexandria database"}, "ground_state": {"method": "r²SCAN+U", "program": "dft", "energy_above_hull_meV_per_atom": 58, "magnetic_order": "ferrimagnetic"}, "notes_on_the_results": {"notes": ["At Sn the calculation gives a contact hyperfine field of +5.6 T, counted as positive along the crystal's net spin moment.", "By Löwdin's projections, Sn's valence shell holds 0.75 s and 1.39 p electrons, of which the p orbital along the axis of Vzz holds 0.46 electrons, and the two across it 0.46 each on average. These counts move charge from anions to cations, so they compare only between sites with like neighbours, and to about 0.03 electron. In our tests an imbalance of under 0.2 electron followed the gradient poorly. In a few test crystals an s electron was worth about +3.6 mm/s of shift, and a p electron −0.4.", "The remaining notes are on the crystal's structure and ground state.", "The crystal's relaxation moved far from the starting structure.", "The crystal's relaxation began in space group R3 with 36 atoms in the primitive cell, and didn't keep that symmetry.", "The electrons with a U may settle in several states, and this is the lowest that a search found in this cell."]}, "run_times": {"this_property": ["r²SCAN single point, 3 runs (36 atoms, spin-polarised): from 70 s (3×3×3 k-mesh) to 4.5 min (5×5×5 k-mesh) on 16 vCPUs (AMD EPYC), summing to 9.5 min.", "r²SCAN single point with electric field gradients (36 atoms, 5×5×5 k-mesh, spin-polarised): 3.5 min on 16 vCPUs (AMD EPYC).", "Together these used 3.5 vCPU-hours."]}}